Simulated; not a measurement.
{"formula": "La5Y3", "space_group": "Pmmm", "property": "Bader charges", "method": {"name": "r²SCAN, with Bader's analysis of the density", "program": "our DFT code", "known_error": "In our tests on over 100 crystals, our DFT code's and VASP's mean charges of an element differed by 0.01 e in the median, and by about 0.3 e at most, in perchlorates, where our DFT code's match a calculation with all the electrons."}, "notes": ["Sites are numbered by element in the order of the structure's list, and are given only where an element's atoms differ by 0.05 e or more.", "A Bader charge is not an oxidation state: in a salt it's usually smaller, and in an alloy it also counts how the atoms share the space.", "Our own script averages the atoms' charges, and gives any maximum of the density on a bond between two like atoms of a non-metal or metalloid to those atoms."], "caution": "Some of these results are doubtful; see the notes after them.", "structure": {"cell": {"a": 5.251, "b": 5.243, "c": 10.559}, "sites": [["La", "1a", 0, 0, 0], ["La", "1c", 0, 0, 0.5], ["La", "1f", 0.5, 0.5, 0], ["La", "2r", 0, 0.5, 0.2484], ["Y", "1h", 0.5, 0.5, 0.5], ["Y", "2s", 0.5, 0, 0.2478]], "relaxed_in": "r²SCAN", "starting_structure": "a calculated one from the Alexandria database"}, "values": {"mean_charges_e": null}, "ground_state": {"method": "r²SCAN", "program": "our DFT code", "energy_above_hull_meV_per_atom": 34, "magnetic_order": "antiferromagnetic"}, "notes_on_the_results": {"notes": ["A run for this analysis departs from the ground state's: a moment differs by 0.41 μB. So one of the two isn't converged, or they are in different states. For that reason its figures, which follow, don't count as the crystal's values.", "Bader charges, in e, as each element's mean: La −0.05 and Y +0.08.", "Where an element's atoms differ, their charges by site are: La1 −0.08, La2 +0.01, La3 −0.13 and La4 −0.03.", "The atoms' regions have mean volumes, in Å³, of: La 37.7 and Y 34.0.", "The remaining notes are on the crystal's structure and ground state.", "Only some starts reach its moments, and DFT often gives such a metal moments that the real one lacks, so this one's may not be real."]}, "run_times": {"this_property": ["Our DFT code, r²SCAN single point with Bader charges, 2 runs (16 atoms, 160 k-points, spin-polarised): 72 s to 2.1 min each on 16 vCPUs."]}}